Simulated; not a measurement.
{"material": "monolayer PbI₂ on W(100)", "family": "contacts to monolayer semiconductors", "design": {"channel": "PbI2", "contact": "W", "face": "(100)"}, "system": "monolayer PbI₂ on W(100)", "channel": "PbI₂", "contact": "W", "contact_structure": "bcc", "contact_face": "(100)", "method": "One unstrained sheet on a slab of the contact, relaxed in r²SCAN+rVV10 by our DFT code, with 0.1 eV of Gaussian smearing, from a structure that the learned potential PET-MAD had chosen and relaxed. The Fermi level and the electrostatic potential are from r²SCAN+rVV10 single points in our DFT code. The work of separation is from r²SCAN+rVV10 single points on the whole and its two parts, in our DFT code. The free sheet's HSE06 band edges, from our DFT code, with spin–orbit shifts from HSE06 runs with and without the coupling in our DFT code, are placed by the electrostatic potential at the sheet's innermost atoms. The values are the cells' weighted mean. The check against measurements used spin–orbit shifts from r²SCAN+rVV10 in VASP, and wasn't repeated with the shifts that are used here.", "check_against_measurements": {"summary": "Against published spectra of 18 monolayers on clean conductors (such as those of Bruix et al.), hole barriers were 0.20 eV off (root mean square, and 0.64 at worst), and the change from one channel to another 0.13 eV off, while three monolayer transistors' electron barriers (Xing et al. and Liu et al.) were 0.16 to 0.63 eV under the calculated ones. The change from one contact to another is much less sure: in those spectra it was 0.23 eV off, no better than predicting no change (0.20), and in devices, mostly of thicker flakes that were calculated as one sheet, it was 0.34 eV off against 0.42, a gain that rests on one laboratory's series, with only 5 of 14 large calculated changes measured at half their size or more. One more measured contact gave no result, as its relaxation didn't settle. A later comparison, with one spectrum each of MoSSe, WSSe, PtTe₂, phosphorene, arsenene and PbI₂ (such as that of Sakano et al.), was worse: their hole barriers were 0.38 eV off (0.73 for phosphorene), and a change of channel 0.41 eV, against 0.73 for predicting none. Beyond those, only the dichalcogenides of Mo and W, PtSe₂, InSe and GaSe were compared. The other properties, the metallic compounds and most of the other contacts weren't.", "properties": {"electron barrier": {"bar": "missed, with an error of 0.23 eV in a change of contact in spectra, against 0.20 for predicting no change, though it met the bar in devices and, over all the spectra, for a change of channel", "least_change_taken_as_resolved": "0.45 eV"}, "hole barrier": {"bar": "missed, with an error of 0.23 eV in a change of contact in spectra, against 0.20 for predicting no change, though it met the bar in devices and, over all the spectra, for a change of channel", "least_change_taken_as_resolved": "0.45 eV"}}, "failed": {"a barrier's change between two contacts, against spectra": "an error in a change of 0.23 eV, against a bar of 0.40 and 0.20 for predicting no change, though it beat that against devices"}}, "limits": "This is an ideal, clean and static contact to an undoped sheet, unlike a metal that is evaporated straight onto one. The free sheet's edges are moved rigidly, which leaves out the contact's screening of the gap and the mixing of their states. Barriers read from transistors can be far lower. Only pure Fe, Co and Ni have spin, and no charge density wave is looked for, though a contact's free top layer can relax into one. The sheet can shift one thin slab's work function by up to about 0.3 eV.", "caution": "Some of these results are doubtful; see the notes after them.", "definitions": "The electron barrier is the sheet's conduction edge less the Fermi level, and the hole barrier the Fermi level less its valence edge. The spacing is between the two facing planes of atoms. The work of separation parts the two without letting either relax.", "free_sheet": {"structure": "1T", "lattice_A": [4.556, 4.556], "ionisation_energy_eV": 6.732, "electron_affinity_eV": 4.278}, "values": {"electron_barrier_eV": 1.146, "hole_barrier_eV": 1.308, "work_function_of_slab_underside_eV": 4.212, "vacuum_level_change_on_adding_sheet_eV": 0.353, "rigid_work_of_separation_J_per_m2": 2.794, "spacing_between_outer_planes_A": 2.413}, "cells": [{"contact_thickness": "6 planes", "contact_strains": [0.019, -0.0194], "area_A2": 89.87, "weight": 0.5, "values": {"electron_barrier_eV": 1.146, "hole_barrier_eV": 1.308, "work_function_of_slab_underside_eV": 4.221, "vacuum_level_change_on_adding_sheet_eV": 0.346, "rigid_work_of_separation_J_per_m2": 2.774, "spacing_between_outer_planes_A": 2.411}, "largest_force_eV_per_A": 0.032, "structure_from_learned_potential": {"cell_A": [[4.556, 0.0, 0.0], [-2.278, 19.727, 0.0], [0.0, 0.0, 29.663]], "symbols": ["I", "Pb", "I", "I", "Pb", "I", "I", "Pb", "I", "I", "Pb", "I", "I", "Pb", "I", "W", "W", "W", "W", "W", "W", "W", "W", "W", "W", "W", "W", "W", "W", "W", "W", "W", "W", "W", "W", "W", "W", "W", "W", "W", "W", "W", "W", "W", "W", "W", "W", "W", "W", "W", "W", "W", "W", "W", "W", "W", "W", "W", "W", "W", "W", "W", "W", "W", "W", "W", "W", "W", "W"], "positions_A": [[1.335, 15.888, 21.357], [1.276, 18.648, 19.575], [3.625, 17.367, 17.353], [3.611, 19.957, 21.198], [4.553, 24.096, 16.453], [5.884, 20.77, 17.146], [-0.288, 24.544, 19.918], [1.846, 26.566, 20.89], [3.45, 27.465, 17.103], [4.252, 28.083, 22.663], [4.761, 29.221, 19.802], [6.073, 30.679, 16.94], [1.583, 31.748, 21.284], [1.355, 34.226, 19.621], [3.62, 33.863, 17.137], [2.306, 2.078, 14.703], [-0.037, 0.067, 14.687], [2.238, 6.668, 14.708], [-0.005, 4.397, 14.7], [2.311, 10.976, 14.623], [0.07, 8.836, 14.742], [2.232, 15.324, 14.706], [0.08, 13.033, 14.741], [-0.067, 17.506, 14.66], [2.273, -0.029, 13.233], [2.267, 17.527, 13.267], [2.275, 4.384, 13.242], [0.012, 2.199, 13.254], [2.283, 8.792, 13.232], [-0.009, 6.592, 13.285], [2.292, 13.156, 13.252], [0.015, 10.963, 13.188], [-0.002, 15.324, 13.286], [0.0, 17.535, 11.579], [2.278, 15.343, 11.579], [2.278, 2.192, 11.579], [2.278, 19.727, 11.579], [2.278, 6.576, 11.579], [0.0, 4.384, 11.579], [2.278, 10.959, 11.579], [0.0, 8.768, 11.579], [0.0, 13.151, 11.579], [0.0, 15.343, 10.069], [2.278, 13.151, 10.069], [0.0, 19.727, 10.069], [2.278, 17.535, 10.069], [2.278, 4.384, 10.069], [0.0, 2.192, 10.069], [2.278, 8.768, 10.069], [0.0, 6.576, 10.069], [0.0, 10.959, 10.069], [0.0, 13.151, 8.387], [2.278, 10.959, 8.387], [0.0, 17.535, 8.387], [2.278, 15.343, 8.387], [2.278, 2.192, 8.387], [0.0, 0.0, 8.387], [2.278, 6.576, 8.387], [0.0, 4.384, 8.387], [0.0, 8.768, 8.387], [0.0, 10.959, 7.0], [2.278, 8.768, 7.0], [0.0, 15.343, 7.0], [2.278, 13.151, 7.0], [0.0, 19.727, 7.0], [2.278, 17.535, 7.0], [2.278, 4.384, 7.0], [0.0, 2.192, 7.0], [0.0, 6.576, 7.0]]}, "structure_after_dft": {"cell_A": [[4.556, 0.0, 0.0], [-2.278, 19.727, 0.0], [0.0, 0.0, 29.663]], "symbols": ["I", "Pb", "I", "I", "Pb", "I", "I", "Pb", "I", "I", "Pb", "I", "I", "Pb", "I", "W", "W", "W", "W", "W", "W", "W", "W", "W", "W", "W", "W", "W", "W", "W", "W", "W", "W", "W", "W", "W", "W", "W", "W", "W", "W", "W", "W", "W", "W", "W", "W", "W", "W", "W", "W", "W", "W", "W", "W", "W", "W", "W", "W", "W", "W", "W", "W", "W", "W", "W", "W", "W", "W"], "positions_A": [[1.364, 15.781, 21.075], [1.291, 18.644, 19.447], [3.714, 17.437, 17.256], [3.649, 20.048, 20.995], [4.505, 24.139, 16.45], [6.056, 20.927, 17.173], [1.271, 25.25, 19.927], [3.675, 26.538, 21.871], [3.728, 27.596, 17.162], [5.828, 28.552, 23.05], [6.55, 28.401, 20.019], [6.188, 30.746, 16.766], [3.633, 31.408, 20.507], [1.469, 33.549, 19.77], [3.657, 33.932, 17.204], [2.427, 2.092, 14.689], [-0.256, -0.022, 14.717], [2.176, 6.692, 14.69], [-0.031, 4.412, 14.664], [2.145, 10.978, 14.649], [0.284, 8.796, 14.758], [2.009, 15.32, 14.7], [0.295, 13.154, 14.758], [0.21, 17.526, 14.686], [2.262, -0.017, 13.184], [2.297, 17.527, 13.182], [2.268, 4.377, 13.222], [0.007, 2.187, 13.22], [2.289, 8.789, 13.179], [-0.01, 6.584, 13.232], [2.296, 13.151, 13.194], [-0.018, 10.966, 13.164], [-0.026, 15.339, 13.204], [0.0, 17.535, 11.587], [2.278, 15.343, 11.587], [2.278, 2.192, 11.587], [2.278, 19.727, 11.587], [2.278, 6.576, 11.587], [0.0, 4.384, 11.587], [2.278, 10.959, 11.587], [0.0, 8.768, 11.587], [0.0, 13.151, 11.587], [0.0, 15.343, 10.046], [2.278, 13.151, 10.046], [0.0, 19.727, 10.046], [2.278, 17.535, 10.046], [2.278, 4.384, 10.046], [0.0, 2.192, 10.046], [2.278, 8.768, 10.046], [0.0, 6.576, 10.046], [0.0, 10.959, 10.046], [0.0, 13.151, 8.417], [2.278, 10.959, 8.417], [0.0, 17.535, 8.417], [2.278, 15.343, 8.417], [2.278, 2.192, 8.417], [0.0, 0.0, 8.417], [2.278, 6.576, 8.417], [0.0, 4.384, 8.417], [0.0, 8.768, 8.417], [0.0, 10.959, 7.016], [2.278, 8.768, 7.016], [0.0, 15.343, 7.016], [2.278, 13.151, 7.016], [0.0, 19.727, 7.016], [2.278, 17.535, 7.016], [2.278, 4.384, 7.016], [0.0, 2.192, 7.016], [0.0, 6.576, 7.016]]}}, {"contact_thickness": "7 planes", "contact_strains": [0.019, -0.0194], "area_A2": 89.87, "weight": 0.5, "values": {"electron_barrier_eV": 1.146, "hole_barrier_eV": 1.308, "work_function_of_slab_underside_eV": 4.203, "vacuum_level_change_on_adding_sheet_eV": 0.36, "rigid_work_of_separation_J_per_m2": 2.814, "spacing_between_outer_planes_A": 2.415}, "largest_force_eV_per_A": 0.029, "structure_from_learned_potential": {"cell_A": [[4.556, 0.0, 0.0], [-2.278, 19.727, 0.0], [0.0, 0.0, 31.621]], "symbols": ["I", "Pb", "I", "I", "Pb", "I", "I", "Pb", "I", "I", "Pb", "I", "I", "Pb", "I", "W", "W", "W", "W", "W", "W", "W", "W", "W", "W", "W", "W", "W", "W", "W", "W", "W", "W", "W", "W", "W", "W", "W", "W", "W", "W", "W", "W", "W", "W", "W", "W", "W", "W", "W", "W", "W", "W", "W", "W", "W", "W", "W", "W", "W", "W", "W", "W", "W", "W", "W", "W", "W", "W", "W", "W", "W", "W", "W", "W", "W", "W", "W"], "positions_A": [[1.325, 15.776, 22.921], [1.199, 18.613, 21.184], [3.609, 17.331, 18.97], [3.539, 19.921, 22.813], [4.57, 24.085, 18.04], [5.823, 20.726, 18.734], [-0.325, 24.885, 21.528], [1.97, 26.372, 23.224], [3.516, 27.487, 18.655], [4.219, 28.264, 24.621], [5.099, 28.808, 21.713], [6.104, 30.662, 18.488], [1.934, 31.528, 22.632], [1.359, 34.144, 21.159], [3.621, 33.857, 18.721], [2.293, 2.057, 16.298], [-0.04, 0.075, 16.276], [2.24, 6.662, 16.291], [-0.0, 4.408, 16.296], [2.299, 10.988, 16.213], [0.095, 8.861, 16.336], [2.198, 15.321, 16.292], [0.112, 12.98, 16.346], [-0.086, 17.494, 16.259], [2.268, -0.032, 14.804], [2.261, 17.527, 14.842], [2.279, 4.38, 14.819], [0.008, 2.202, 14.83], [2.29, 8.791, 14.804], [-0.006, 6.596, 14.857], [2.299, 13.158, 14.819], [0.016, 10.96, 14.742], [-0.011, 15.319, 14.862], [0.0, 17.535, 13.19], [2.278, 15.343, 13.19], [2.278, 2.192, 13.19], [2.278, 19.727, 13.19], [2.278, 6.576, 13.19], [0.0, 4.384, 13.19], [2.278, 10.959, 13.19], [0.0, 8.768, 13.19], [0.0, 13.151, 13.19], [0.0, 15.343, 11.615], [2.278, 13.151, 11.615], [0.0, 19.727, 11.615], [2.278, 17.535, 11.615], [2.278, 4.384, 11.615], [0.0, 2.192, 11.615], [2.278, 8.768, 11.615], [0.0, 6.576, 11.615], [0.0, 10.959, 11.615], [0.0, 13.151, 10.052], [2.278, 10.959, 10.052], [0.0, 17.535, 10.052], [2.278, 15.343, 10.052], [2.278, 2.192, 10.052], [0.0, 0.0, 10.052], [2.278, 6.576, 10.052], [0.0, 4.384, 10.052], [0.0, 8.768, 10.052], [0.0, 10.959, 8.404], [2.278, 8.768, 8.404], [0.0, 15.343, 8.404], [2.278, 13.151, 8.404], [0.0, 19.727, 8.404], [2.278, 17.535, 8.404], [2.278, 4.384, 8.404], [0.0, 2.192, 8.404], [0.0, 6.576, 8.404], [0.0, 8.768, 7.0], [2.278, 6.576, 7.0], [0.0, 13.151, 7.0], [2.278, 10.959, 7.0], [0.0, 17.535, 7.0], [2.278, 15.343, 7.0], [2.278, 2.192, 7.0], [2.278, 19.727, 7.0], [0.0, 4.384, 7.0]]}, "structure_after_dft": {"cell_A": [[4.556, 0.0, 0.0], [-2.278, 19.727, 0.0], [0.0, 0.0, 31.621]], "symbols": ["I", "Pb", "I", "I", "Pb", "I", "I", "Pb", "I", "I", "Pb", "I", "I", "Pb", "I", "W", "W", "W", "W", "W", "W", "W", "W", "W", "W", "W", "W", "W", "W", "W", "W", "W", "W", "W", "W", "W", "W", "W", "W", "W", "W", "W", "W", "W", "W", "W", "W", "W", "W", "W", "W", "W", "W", "W", "W", "W", "W", "W", "W", "W", "W", "W", "W", "W", "W", "W", "W", "W", "W", "W", "W", "W", "W", "W", "W", "W", "W", "W"], "positions_A": [[1.309, 15.728, 22.693], [1.309, 18.625, 21.075], [3.726, 17.445, 18.86], [3.668, 20.09, 22.568], [4.53, 24.126, 18.062], [6.014, 20.889, 18.786], [1.203, 25.214, 21.532], [3.614, 26.475, 23.508], [3.676, 27.569, 18.766], [5.761, 28.494, 24.674], [6.513, 28.336, 21.647], [6.124, 30.75, 18.393], [3.585, 31.373, 22.116], [1.41, 33.508, 21.382], [3.631, 33.941, 18.805], [2.409, 2.093, 16.291], [-0.251, -0.016, 16.318], [2.161, 6.676, 16.286], [-0.018, 4.4, 16.274], [2.109, 10.972, 16.26], [0.29, 8.813, 16.368], [2.006, 15.324, 16.306], [0.29, 13.142, 16.369], [0.221, 17.527, 16.289], [2.26, -0.016, 14.781], [2.293, 17.528, 14.779], [2.274, 4.382, 14.819], [0.006, 2.188, 14.82], [2.297, 8.786, 14.775], [-0.008, 6.588, 14.827], [2.295, 13.152, 14.795], [-0.01, 10.967, 14.748], [-0.025, 15.336, 14.806], [0.0, 17.535, 13.199], [2.278, 15.343, 13.199], [2.278, 2.192, 13.199], [2.278, 19.727, 13.199], [2.278, 6.576, 13.199], [0.0, 4.384, 13.199], [2.278, 10.959, 13.199], [0.0, 8.768, 13.199], [0.0, 13.151, 13.199], [0.0, 15.343, 11.626], [2.278, 13.151, 11.626], [0.0, 19.727, 11.626], [2.278, 17.535, 11.626], [2.278, 4.384, 11.626], [0.0, 2.192, 11.626], [2.278, 8.768, 11.626], [0.0, 6.576, 11.626], [0.0, 10.959, 11.626], [0.0, 13.151, 10.061], [2.278, 10.959, 10.061], [0.0, 17.535, 10.061], [2.278, 15.343, 10.061], [2.278, 2.192, 10.061], [0.0, 0.0, 10.061], [2.278, 6.576, 10.061], [0.0, 4.384, 10.061], [0.0, 8.768, 10.061], [0.0, 10.959, 8.442], [2.278, 8.768, 8.442], [0.0, 15.343, 8.442], [2.278, 13.151, 8.442], [0.0, 19.727, 8.442], [2.278, 17.535, 8.442], [2.278, 4.384, 8.442], [0.0, 2.192, 8.442], [0.0, 6.576, 8.442], [0.0, 8.768, 7.038], [2.278, 6.576, 7.038], [0.0, 13.151, 7.038], [2.278, 10.959, 7.038], [0.0, 17.535, 7.038], [2.278, 15.343, 7.038], [2.278, 2.192, 7.038], [2.278, 19.727, 7.038], [0.0, 4.384, 7.038]]}}], "notes_on_the_results": {"notes": ["a bond in the sheet has changed by over 10%, so the barriers only say where the free sheet's edges would lie"]}, "run_times": ["starting structure from the learned potential PET-MAD, 2 runs (69 to 78 atoms): 83 to 86 s each on 16 vCPUs (AMD EPYC).", "r²SCAN+rVV10 relaxation in our DFT code, 3 runs (69 to 78 atoms): 2,442 to 4,815 s each on 16 vCPUs (AMD EPYC).", "r²SCAN+rVV10 single point in our DFT code, 2 runs (69 to 78 atoms): 136 to 209 s each on 60 vCPUs (AMD EPYC, Intel Xeon).", "r²SCAN+rVV10 single points on the whole and its two parts in our DFT code, 2 runs (69 to 78 atoms): 429 to 879 s each on 16 vCPUs (AMD EPYC, Intel Xeon).", "HSE06 run on the free sheet of PbI₂ for its spin–orbit shifts, without the coupling, started from r²SCAN, in our DFT code (3 atoms): 760 s on 16 vCPUs (Intel Xeon).", "HSE06 run on the free sheet of PbI₂ for its spin–orbit shifts, with the coupling, started from r²SCAN, in our DFT code (3 atoms): 3,174 s on 16 vCPUs (Intel Xeon)."]}